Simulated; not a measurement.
{"formula": "CdBeSe2", "space_group": "Cm", "property": "lattice thermal conductivity", "of": {"temperature_K": 600}, "method": {"name": "the phonons' Boltzmann equation with three-phonon, four-phonon and isotope scattering, and wave-like tunnelling between branches, on forces from r²SCAN", "program": "The DFT code, phono3py 4.13 and FourPhonon 1.3, with our own scripts for the force constants", "known_error": "In our test of r²SCAN near 300 K on 44 crystals that are bonded in three dimensions, it lay typically 13% above single crystals' measured values and 50% above polycrystals', and one in ten was off by a factor of 2."}, "notes": ["Cd and Be are ordered here on sites with like surroundings, over which a real sample may mix them at random. The conductivity is the ordered model's. Scattering by disorder is left out, so the disordered alloy's may be several times lower, above all where it mixes unlike masses.", "The conductivity is a mean over directions, for the perfect lattice as it is at 0 K, whether or not that survives to this temperature.", "The force constants were fitted to the forces in 178 randomly displaced supercells, with Born charges found by perturbation theory with r²SCAN.", "The strongest bonds set the cubic forces' share, which says little of a loosely held atom.", "The carriers' medians are weighted by the heat that each mode carries, and that of the free path needn't be the product of the other two. These medians follow whichever modes still carry the heat, so more scattering can raise them.", "Branches are counted from the lowest at each wavevector.", "The phonons' mesh has 1,350 wavevectors, and a listed mode's share of the heat is that of all its equivalent wavevectors together. The modes nearest Γ also stand for the longer waves that the mesh misses, so their shares, and those of the lowest frequencies, depend on the mesh. The four-phonon rates are sampled at random, so the lifetime and share of a mode that is scattered mostly that way can be far off.", "Tunnelling between branches is in the conductivity, and is left out of the shares of the heat and of the medians.", "An element's sites are numbered in the order in which the structure lists them.", "Wavevectors q are in the reciprocal axes of the conventional cell.", "The remaining notes are on the crystal's structure and ground state.", "The gap in r²SCAN is typically 20 to 30% too narrow, by our tests."], "structure": {"cell": {"a": 13.064, "b": 3.915, "c": 7.059, "beta": 98.6}, "sites": [["Cd", "2a", 0, 0, 0], ["Cd", "2a", 0.2383, 0, 0.7205], ["Be", "2a", 0.4878, 0, 0.471], ["Be", "2a", 0.7481, 0, 0.2425], ["Se", "2a", 0.2039, 0, 0.0798], ["Se", "2a", 0.4415, 0, 0.7605], ["Se", "2a", 0.6611, 0, 0.4945], ["Se", "2a", 0.9221, 0, 0.3238]], "relaxed_in": "r²SCAN", "starting_structure": "a calculated one from the Alexandria database"}, "values": {"conductivity_W_per_m_K": 3.0, "conductivity_by_axis_W_per_m_K": {"a": 2.5, "b": 3.5, "c": 2.9}, "isotopically_pure_conductivity_W_per_m_K": 3.0, "conductivity_in_100_nm_grains_W_per_m_K": 1.9, "conductivity_by_axis_within_one_100_nm_grain_W_per_m_K": {"a": 1.4, "b": 2.5, "c": 1.8}, "frequency_below_which_heat_is_carried_in_100_nm_grains_cm-1": {"50%": 47, "90%": 132}, "percent_of_heat_by_the_lowest_three_branches_in_100_nm_grains": 58, "lattice_thermal_diffusivity_mm2_per_s": 1.6, "isochoric_heat_capacity_MJ_per_m3_K": 1.8, "heat_carriers": {"median_free_path_nm": 48, "median_speed_km_per_s": 2.1, "median_lifetime_ps": 22, "percent_of_heat_capacity_that_carries_half_the_heat": 0.58}, "frequency_below_which_heat_is_carried_cm-1": {"50%": 33, "90%": 111}, "percent_of_heat_by_frequency_cm-1": {"0 to 20": 21, "20 to 40": 39, "40 to 60": 16, "60 to 80": 7, "80 to 100": 5, "100 to 120": 4, "120 to 140": 3, "140 to 160": 1, "over 160": 4}, "percent_of_heat_by_branch": {"1": 27, "2": 27, "3": 18, "4": 6, "5": 4, "6": 2, "7 to 24": 16}, "modes_that_carry_the_most_heat": [{"branch": 3, "at": "q = (0, 0, 1/9)", "equivalent_wavevectors": 2, "frequency_cm-1": 24, "speed_km_per_s": 4.6, "lifetime_ps": 60, "percent_of_heat": 2.8}, {"branch": 2, "at": "q = (1/5, 0, 0)", "equivalent_wavevectors": 2, "frequency_cm-1": 12, "speed_km_per_s": 2.3, "lifetime_ps": 240, "percent_of_heat": 2.7}, {"branch": 3, "at": "q = (1/5, 0, 0)", "equivalent_wavevectors": 2, "frequency_cm-1": 25, "speed_km_per_s": 4.6, "lifetime_ps": 57, "percent_of_heat": 2.5}, {"branch": 3, "at": "q = (0, 1/15, 0)", "equivalent_wavevectors": 2, "frequency_cm-1": 24, "speed_km_per_s": 4.0, "lifetime_ps": 55, "percent_of_heat": 2.2}, {"branch": 1, "at": "q = (1/5, 1/15, 0)", "equivalent_wavevectors": 4, "frequency_cm-1": 16, "speed_km_per_s": 2.4, "lifetime_ps": 94, "percent_of_heat": 2.1}, {"branch": 1, "at": "q = (0, 0, 1/9)", "equivalent_wavevectors": 2, "frequency_cm-1": 12, "speed_km_per_s": 2.4, "lifetime_ps": 160, "percent_of_heat": 2.1}, {"branch": 1, "at": "q = (1/5, 0, 0)", "equivalent_wavevectors": 2, "frequency_cm-1": 11, "speed_km_per_s": 2.1, "lifetime_ps": 190, "percent_of_heat": 1.8}, {"branch": 3, "at": "q = (1/5, 1/15, 0)", "equivalent_wavevectors": 4, "frequency_cm-1": 31, "speed_km_per_s": 3.8, "lifetime_ps": 30, "percent_of_heat": 1.7}], "heat_capacity_weighted_anharmonic_linewidth_percent_of_frequency": 2.8, "cubic_forces_at_classical_thermal_displacements_percent_of_harmonic": 28, "four_phonon_percent_of_heat_carrying_phonons_scattering": 21, "tunnelling_percent_of_conductivity": 5}, "ground_state": {"method": "r²SCAN", "program": "dft", "energy_above_hull_meV_per_atom": 55, "magnetic_order": "none"}, "notes_on_the_results": {"notes": ["The conductivity would be 30% higher without four-phonon scattering, and 1% lower in the relaxation-time approximation.", "Our own correction for the longest sound waves, which phono3py's mesh samples poorly, gives 14% of the conductivity.", "The grains' walls are taken to scatter every phonon. The conductivity in grains includes 0.14 W/(m K) of tunnelling, which was calculated again with the walls' scattering added to the modes' widths. The values by axis within one grain include tunnelling.", "Tunnelling isn't calculated again for the mean values without four-phonon scattering and with one isotope of each element, but is held at 0.14 W/(m K).", "By the fitted force constants, the lowest optical mode at Γ is 40 cm⁻¹, moving the atoms mostly along b, with 68% of its kinetic energy on Cd (38% on Cd1 and 29% on Cd2) and 32% on Se (17% on Se2 and 12% on Se3); and the lowest mode of the waves that double the cell, at the zone-boundary point q = (1, 0, 0), is 35 cm⁻¹, moving the atoms mostly along b, with 63% of its kinetic energy on Cd (58% on Cd1) and 36% on Se (30% on Se2). Under 40 cm⁻¹ the fit can be off by tens of cm⁻¹, and can hide a weak instability. A mode can be low because its atoms are heavy, so these shares needn't show which atom is held most loosely.", "A separate calculation of its harmonic spectrum, by frozen waves, found no imaginary mode at its own wavevectors."]}, "run_times": {"this_property": ["Drawing of randomly displaced supercells: 1 s on 4 vCPUs (Intel Xeon).", "r²SCAN single point, 90 runs: from 8 s (40 atoms, 2×2×2 k-mesh) to 72 s (40 atoms, 3×3×3 k-mesh) on 16 vCPUs, summing to 21 min.", "r²SCAN single point, 92 runs: from 11 s (24 atoms, 2×2×2 k-mesh) to 36 s (32 atoms, 12 k-points) on 4 vCPUs (AMD EPYC), summing to 32 min.", "r²SCAN DFPT permittivity and Born charges with their ground state (8 atoms, 80 k-points, 270-point k-mesh for the density and further k-points of its own for the field's response): 53 s on 16 vCPUs (AMD EPYC).", "phono3py and FourPhonon, phonon Boltzmann transport with three-phonon scattering and randomly sampled four-phonon processes, after a fit of force constants to given forces (8 atoms, 1,350 three-phonon q-points): 8.4 min on 16 vCPUs (AMD EPYC).", "Together these used 10 vCPU-hours."]}}